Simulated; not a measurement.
{"formula": "NiPd2F9", "space_group": "P321", "property": "magnetic ground state among collinear orders", "method": {"name": "r²SCAN+U (U = 2.4 eV on Ni)", "program": "dft", "known_error": "On oxides and halides with a U in our tests, it told rightly whether a magnet has a net moment or is an antiferromagnet in 158 of 184, missed measured ordered moments by 0.3 μB on average, and gave an order to 10 of 11 that really have none. Its competing phases and elements may have used any of our builds. Put on one zero, their energies agreed within 0.13 meV per atom in nine of ten, but about one magnetic run in fifty ended in another state."}, "notes": ["The moments are spins alone, and a site's is that within a sphere whose radius is about 0.4 of its atom's shortest bond.", "A label such as F2 counts that element's sites, in the structure's order."], "caution": "Some of these results are doubtful; see the notes after them.", "structure": {"cell": {"a": 5.001, "c": 7.136}, "sites": [["Ni", "1a", 0, 0, 0], ["Pd", "2d", "1/3", "2/3", 0.3355], ["F", "3f", 0.6404, 0, 0.5], ["F", "6g", 0.0436, 0.3317, 0.1761]], "relaxed_in": "r²SCAN+U (U = 2.4 eV on Ni)", "starting_structure": "a calculated one, made by putting other elements into a structure from the Materials Project or the Crystallography Open Database and relaxing it with the learned potential PET-OMat"}, "values": {"magnetic_order": "ferrimagnetic", "kind_of_order_is_decided_in_this_method": true, "net_moment_μB_per_formula_unit": 1.0, "magnetisation_T": 0.075, "site_moments_μB": {"Ni": 1.74, "Pd": -0.32, "F2": [0.01, -0.05]}, "list_of_orders_from_another_structure_or_filling": [{"order": "parallel spins on Ni with Pd opposed", "energy_meV_per_magnetic_atom": 0}, {"order": "spins opposed in none of the Ni–Ni pairs at 5.00 Å and all at 7.14 Å", "energy_meV_per_magnetic_atom": 28}, {"order": "spins opposed in 1/3 of the Ni–Ni pairs at 5.00 Å and half at 7.14 Å", "energy_meV_per_magnetic_atom": 35}, {"order": "spins opposed in 2/3 of the Ni–Ni pairs at 5.00 Å and all at 7.14 Å", "energy_meV_per_magnetic_atom": 49}]}, "ground_state": {"method": "r²SCAN+U", "program": "dft", "energy_above_hull_meV_per_atom": 85}, "notes_on_the_results": {"notes": ["By their coarse meshes of k-points, the list's energies can be several meV off.", "The runs in the list of orders had another structure, spin state or filling of the orbitals than the ground state, so their energies don't measure the coupling of its spins.", "The pairs that F bridges at over 140° are Ni–F–Pd at 3.75 Å (144°), all opposed.", "This is the lowest state found from 16 collinear starts. The list's distances and energies, per Ni, are from rougher runs with fewer k-points, on the structure to which parallel spins first relaxed. With the two compared states relaxed and with the full k-points, the best other state whose large spins aren't parallel (spins opposed in 2/3 of the pairs at 5.00 Å and none at 7.14 Å) lies 17.5 meV per Ni higher. The list leaves out further states, from +55 up.", "Parallel spins gain 24 meV per Ni on leaving the crystal's symmetry, under which the electrons share a degenerate level's orbitals equally. That comes from filling some of those orbitals rather than others, together with the distortion, and mostly from the filling if the atoms hardly move.", "A distortion to a lower symmetry strains the crystal by up to 1.4% and shifts atoms by up to 0.07 Å, which is averaged out in the structure that is given. Before that averaging, Ni has 6 F (2 at 1.97, 2 at 2.02 and 2 at 2.03 Å).", "The electrons with a U may settle in several states, and this is the lowest that a search found in this cell.", "The crystal has moments on Pd, which has no U, and in our tests on such compounds so narrow a gap in r²SCAN+U was typically a seventh of HSE06's."]}}